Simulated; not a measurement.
{"title": "I* + H* → HI(g), at two neighbouring top atoms (Si–I and Si–H) on otherwise H-covered Si(111)", "sort": "recombinative desorption", "process": "epitaxy on Si from the vapour, or its doping, pretreatment or contamination", "equation": "I* + H* → HI(g)", "surface": "H-covered Si(111): unreconstructed. Each dangling bond bears H, except at the reacting site. The site is two neighbouring top atoms (Si and Si), of which the first bears I and the second H. In the equation, * marks a group on the surface.", "series": [{"series": "recombinative desorption, as the reaction changes (crystal: Si; face: (111); cover of the other sites: H; site: two neighbouring top atoms)", "what_changes": "the reaction", "here": "I* + H* → HI(g), at two neighbouring top atoms (Si–I and Si–H)"}, {"series": "recombinative desorption, as the face changes (reaction: I* + H* → HI(g); crystal: Si; cover of the other sites: H)", "what_changes": "the face", "here": "(111), at two neighbouring top atoms (Si–I and Si–H)"}, {"series": "recombinative desorption, as the crystal changes (reaction: I* + H* → HI(g); face: (111); cover of the other sites: H; site: two neighbouring top atoms)", "what_changes": "the crystal", "here": "Si, at two neighbouring top atoms (Si–I and Si–H)"}, {"series": "recombinative desorption, as the site's atoms change (reaction: I* + H* → HI(g); crystal: Si; face: (111); cover of the other sites: H; site: two neighbouring top atoms)", "what_changes": "the site's atoms", "here": "at two neighbouring top atoms (Si–I and Si–H)"}], "method": {"slab": "The slab has 8 atomic layers, and was built at the bulk's r²SCAN+rVV10 lattice constants. Its lowest two layers are held, as is the underside's ending of H. The top's reconstruction and cover were chosen, and weren't tested against others. For this record DFT relaxed all but the 27 held atoms of the slab's 90 (Si₇₂H₁₇I), in a periodic cell of 11.53 by 11.53 Å at 120° (1.15 nm²) that is 27.5 Å high.", "dft": "Plane-wave PAW DFT in our DFT code, with a cutoff of 510 eV (around which the plane waves fade out), a 2×2 mesh of k-points shifted from Γ by 0.5 and 0.5 of a step, Gaussian smearing of 0.02 eV and a dipole correction. Each gas is one molecule in a box, at the same cutoff. Structures were converged on r²SCAN+rVV10's own forces, to 0.03 eV/Å unless a doubt says otherwise, by our optimiser, in which a learned potential only chooses the next point. Each energy is then a single point with a search for lower electronic states, magnetic ones included. The values in HSE06-D3(BJ), rev-vdW-DF2 and RPBE are such single points on r²SCAN+rVV10's structures, and not those methods' own minima or saddles. RPBE has no dispersion term, so can put a state that dispersion binds, as it does a large adsorbed molecule, far too high.", "search": "Paths were searched with the potential PET-MAD (PET-MAD-S 1.6, learned from r²SCAN without spin), with D3(BJ) added. From 1 choice of reacting atoms it relaxed 80 poses with the bonds half made, tried to climb from 1 of them to saddles, and drove the bonds from 10 other starts, and found 10 paths, repeats included. One of the lowest paths was then tried in DFT. A lower path, or another reaction altogether, may exist.", "zero_point_terms": "They are harmonic, from the vibrations of 9 atoms at and around the reacting bonds, with all the others held. Each is for r²SCAN+rVV10's own states, and needn't suit a method whose value is between others."}, "known_errors": ["This sort of step missed our check against measurements. Against 6 measured barriers to the desorption of H₂ from Si, Ge and diamond, and of HCl and HBr from Ge, with zero-point terms added and the lowest of our mechanisms for each, r²SCAN+rVV10 was off by 0.33 eV on average (15% of their mean size), and too high in 4. On the same structures the error was 0.34 eV (15%) in HSE06-D3(BJ), 0.43 eV (19%) in rev-vdW-DF2, 0.49 eV (21%) in RPBE. Of 8 differences over 0.3 eV between those cases, r²SCAN+rVV10 had the right sign in 8, and was off by 0.63 eV (39%) on average. Most of the references rest on desorption peaks with an assumed prefactor, and are uncertain by about 15%. The largest misses, on diamond, are each for one mechanism. ", "In 94 random steps of this kind, a second search with two to four times the tries found a path more than 0.1 eV lower, or one with no barrier, in 6, where barriers averaged 1.0 eV. Six slower ones hadn't ended, and neither search can find a mechanism that wasn't among its routes.", "On our structures, mostly of non-metals, VASP's single points repeated 133 of r²SCAN+rVV10's barriers to 0.008 eV on average (1% of their mean size), and 159 reaction energies to 0.012 eV (1%). A finer k-mesh moved such values by under 0.01 eV on average (under 1%), and by 0.17 eV at most.", "Energies are electronic ones, extrapolated to no smearing, with no zero-point, thermal or entropy terms and no spin–orbit coupling. They hold for this slab and coverage, and the slab's size wasn't varied for this case."], "reacting_bonds": {"site_and_mechanism": "the two groups join and leave", "bonds_to_form": ["I89–H90"], "bonds_to_break": ["Si1–H90"], "bonds_free_to_break_or_stay": ["Si5–I89"]}, "outcome": "No saddle was found. The atoms were dragged into the product's bonding, and fell out of it when they were let go. So as far as it was followed, the step needs only the rise to the products apart. The rest of the way to the gas wasn't calculated.", "values": [{"quantity": "rise with no saddle", "definition": "The energy of the products apart less that of the surface before the step. r²SCAN+rVV10 found no saddle on the way. The other methods didn't test for one.", "eV": {"r²SCAN+rVV10": 3.32, "HSE06-D3(BJ)": 3.43, "rev-vdW-DF2": 3.29, "RPBE": 2.79}, "agreement": "The slab's 3 methods with dispersion span 0.14 eV, or 4% of r²SCAN+rVV10's value.", "zero_point_term_to_add_eV": {"r²SCAN+rVV10": -0.1}}, {"quantity": "reaction energy", "definition": "The energy of the products apart less that of the surface before the step. It's negative where the step releases energy. The surface after is the lowest of 3 relaxed forms.", "eV": {"r²SCAN+rVV10": 3.32, "HSE06-D3(BJ)": 3.43, "rev-vdW-DF2": 3.29, "RPBE": 2.79}, "agreement": "The slab's 3 methods with dispersion agree on the sign, and span 0.14 eV, or 4% of r²SCAN+rVV10's value. RPBE, without dispersion, has the same sign as r²SCAN+rVV10.", "zero_point_term_to_add_eV": {"r²SCAN+rVV10": -0.1}}], "states": {"about": "All of these are r²SCAN+rVV10's, unless a key names another method. An atom's number is its place in the cell, and a bonded neighbour is any atom within about 1.3 times the sum of the covalent radii, which at a saddle can be a mere contact. Energies count from the surface before the step, with any arriving gas far away. Stiff vibrations are the harmonic ones above 1300 cm⁻¹, of the atoms around the reacting bonds alone. Bader's charges are left out where their basins were doubtful, and on a slab with covalent bonds between like atoms, where their signs can mislead. Löwdin's are on another scale, and are too positive by the electrons that their orbitals miss, as their mean shows. Atoms' moments are Hirshfeld's. A slab's gap and edges are those of the whole thin slab at its k-points, surface states and underside included, so they aren't the material's own. Those points omit Γ, so they can overstate even the slab's gap, and serve only to compare states. Where a molecule has no bound empty level, its LUMO is a state of its box. The dipole is the whole cell's, and is positive where its positive end is on top.", "in_order": [{"state": "the surface before the step", "is": "a minimum", "energy_eV": 0.0, "lengths_Å": {"I89–H90": 3.96, "Si1–H90": 1.49, "Si5–I89": 2.48}, "stiff_vibrations_per_cm": [2155], "bonded_neighbours_Å": {"Si1": "H90 1.49, Si13 2.35, Si14 2.35, Si10 2.35", "Si5": "Si18 2.34, Si14 2.34, Si17 2.34, I89 2.48", "I89": "Si5 2.48", "H90": "Si1 1.49"}, "loewdin_charges_e": {"Si1": 0.15, "Si5": 0.19, "I89": -0.12, "H90": -0.04, "mean of all atoms": 0.04}, "gap_eV": {"r²SCAN+rVV10": 1.26, "HSE06-D3(BJ)": 1.67}, "band_edges_from_the_vacuum_eV": {"r²SCAN+rVV10": {"highest_filled": -5.17, "lowest_empty": -3.91}, "HSE06-D3(BJ)": {"highest_filled": -5.41, "lowest_empty": -3.74}}, "dipole_e_Å": -0.11}, {"state": "the path's start", "is": "a minimum", "energy_eV": 0.0, "lengths_Å": {"I89–H90": 3.96, "Si1–H90": 1.49, "Si5–I89": 2.48}}, {"state": "the path's end", "is": "no minimum, but the point to which the atoms were dragged", "energy_eV": 3.16, "lengths_Å": {"I89–H90": 1.61, "Si1–H90": 3.87, "Si5–I89": 4.09}}, {"state": "the surface after the step", "is": "a minimum", "bonded_neighbours_Å": {"Si1": "Si10 2.33, Si14 2.33, Si13 2.33", "Si5": "Si18 2.33, Si14 2.33, Si17 2.33"}, "loewdin_charges_e": {"Si1": 0.03, "Si5": 0.03, "mean of all atoms": 0.04}, "moments_muB": {"cell": 0.0, "Si1": -0.58, "Si5": 0.58}, "gap_eV": {"r²SCAN+rVV10": 1.05, "HSE06-D3(BJ)": 1.42}, "band_edges_from_the_vacuum_eV": {"r²SCAN+rVV10": {"highest_filled": -5.02, "lowest_empty": -3.98}, "HSE06-D3(BJ)": {"highest_filled": -5.24, "lowest_empty": -3.82}}, "dipole_e_Å": -0.02}, {"state": "the leaving gas", "is": "a molecule of HI", "lengths_Å": {"I89–H90": 1.61}, "stiff_vibrations_per_cm": [2319], "bonded_neighbours_Å": {"I89": "H90 1.61", "H90": "I89 1.61"}, "loewdin_charges_e": {"I89": -0.04, "H90": 0.11, "mean of all atoms": 0.04}, "homo_lumo_gap_eV": {"r²SCAN+rVV10": 5.62, "HSE06-D3(BJ)": 6.2}}]}, "structures": {"about": "Positions in Å of the reacting groups and the atoms that hold them, with the vacuum along +z. The slab is periodic in its plane, so two bonded atoms may be printed a cell apart. The minima and saddles are r²SCAN+rVV10's.", "the path's start": "Si1 0.00 2.22 17.67; Si5 1.92 5.55 17.61; Si10 0.00 0.00 16.90; Si13 -1.92 3.33 16.91; Si14 1.92 3.32 16.90; Si17 -0.01 6.67 16.90; Si18 3.86 6.67 16.90; I89 1.92 5.55 20.09; H90 0.01 2.21 19.17", "the surface after the step": "Si1 0.00 2.21 17.59; Si5 1.93 5.55 17.59; Si10 0.00 -0.01 16.90; Si13 -1.92 3.33 16.91; Si14 1.93 3.33 16.92; Si17 0.00 6.66 16.91; Si18 3.86 6.66 16.90"}, "run_times": ["relaxations with the learned potential PET-MAD and D3(BJ) (90 atoms): 32 s on 8 vCPUs (AMD EPYC).", "search for the step's paths with the learned potential PET-MAD and D3(BJ) (90 atoms): 266 s on 16 vCPUs (AMD EPYC).", "r²SCAN+rVV10 relaxation in our DFT code, with the learned potential PET-MAD choosing the steps, 6 runs (88 to 90 atoms): 34 to 411 s each on 16 vCPUs (AMD EPYC, Intel Xeon).", "r²SCAN+rVV10 single point in our DFT code, with a search for lower electronic states, 9 runs (88 to 90 atoms): 67 to 341 s each on 16 vCPUs (AMD EPYC, Intel Xeon).", "r²SCAN+rVV10 search for saddles and their ends in our DFT code, with the learned potential PET-MAD choosing the steps (90 atoms): 1,646 s on 16 vCPUs (AMD EPYC).", "r²SCAN+rVV10 relaxation of a molecule in our DFT code, with the learned potential PET-MAD choosing the steps (2 atoms): 23 s on 8 vCPUs (AMD EPYC).", "r²SCAN+rVV10 single point of a molecule in our DFT code, with a search for lower electronic states (2 atoms): 20 s on 8 vCPUs (AMD EPYC 9755).", "rev-vdW-DF2 single point of a molecule in our DFT code, with a search for lower electronic states (2 atoms): 15 s on 8 vCPUs (Intel Xeon).", "RPBE single point of a molecule in our DFT code, with a search for lower electronic states (2 atoms): 8 s on 8 vCPUs (Intel Xeon).", "HSE06-D3(BJ) single point of a molecule in our DFT code, with a search for lower electronic states (2 atoms): 17 s on 8 vCPUs (Intel Xeon).", "rev-vdW-DF2 single point in our DFT code, with a search for lower electronic states, 2 runs (88 to 90 atoms): 107 to 120 s each on 16 vCPUs (AMD EPYC 9755, Intel Xeon).", "RPBE single point in our DFT code, with a search for lower electronic states, 2 runs (88 to 90 atoms): 46 to 88 s each on 16 vCPUs (AMD EPYC).", "HSE06-D3(BJ) single point in our DFT code, with a search for lower electronic states, 2 runs (88 to 90 atoms): 14 to 19 s each on one H100.", "r²SCAN+rVV10 force constants by finite differences in our DFT code, 2 runs (88 to 90 atoms): 694 to 1,584 s each on 16 vCPUs (Intel Xeon).", "r²SCAN+rVV10 force constants by finite differences in our DFT code (2 atoms): 33 s on 8 vCPUs (Intel Xeon)."]}